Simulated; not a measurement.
{"formula": "Sc4Ru7Ge6", "space_group": "Im-3m", "property": "Mössbauer parameters", "of": {"nucleus": "99Ru"}, "method": {"name": "r²SCAN", "program": "dft", "known_error": "In our tests its isomer shifts missed 11 measured ones by 0.06 mm/s on average, of a range of 1.9."}, "notes": ["The parameters are for atoms at rest. Velocities are for the γ ray of 89.4 keV. The coupling is eQVzz, for the excited level's tabulated quadrupole moment Q of +231 mb (Stone, IAEA, INDC(NDS)-0833, 2021). A site's number counts its element's sites in the structure's order.", "The isomer shift is against Ru metal, from the density at the nucleus by a straight line that is fitted to the measured shifts of 11 sites. Four of those are complex ions, which we calculated in salts of our own choice. We haven't compared this nucleus's calculated couplings with measured ones."], "structure": {"cell": {"a": 8.11}, "sites": [["Sc", "8c", 0.25, 0.25, 0.25], ["Ru", "2a", 0, 0, 0], ["Ru", "12d", 0.25, 0, 0.5], ["Ge", "12e", 0.3104, 0, 0]], "relaxed_in": "r²SCAN", "starting_structure": "a calculated one from the Materials Project"}, "values": {"sites": {"Ru1": {"isomer_shift_mm_per_s": -0.45, "quadrupole_coupling_mm_per_s": 0}, "Ru2": {"isomer_shift_mm_per_s": -0.26, "quadrupole_coupling_mm_per_s": 0.02, "Vzz_1e21_V_per_m2": 0.29, "asymmetry": 0, "Vzz_axis": "along ⟨100⟩"}}, "mean_isomer_shift_mm_per_s": -0.29}, "ground_state": {"method": "r²SCAN", "program": "dft", "energy_above_hull_meV_per_atom": 12, "magnetic_order": "none"}, "notes_on_the_results": {"notes": ["By Löwdin's projections, Ru1's d orbitals hold 7.56 electrons; Ru2's d orbitals hold 7.44 electrons, and dxy + dx²−y² − (dxz + dyz)/2 − dz² is +0.28, with z along the axis of Vzz. These counts move charge from anions to cations, so they compare only between sites with like neighbours, and to about 0.03 electron. A positive imbalance makes Vzz more positive, but uneven p orbitals, which aren't counted, often outweigh it."]}, "run_times": {"this_property": ["r²SCAN single point with electric field gradients (17 atoms, 9×9×9 k-mesh): 7 s on 16 vCPUs (AMD EPYC).", "r²SCAN single point with electric field gradients (17 atoms, 7×7×7 k-mesh): 16 s on 4 vCPUs (AMD EPYC).", "r²SCAN single point (17 atoms, 7×7×7 k-mesh): 33 s on 4 vCPUs (Intel Xeon).", "Together these used 5.1 vCPU-minutes."]}}